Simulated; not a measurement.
{"formula": "LiZnPO4", "space_group": "Cc", "property": "relaxed structure and ground state", "method": {"name": "r²SCAN", "program": "dft", "in_general": "The crystal is relaxed with density functional theory in a plane-wave PAW code, using r²SCAN, a meta-GGA functional, with spin. DFT starts from a learned potential's guess (PET-MAD or PET-OMat) where that lies near the starting structure, and from the starting structure too where the guess goes far. A few collinear magnetic orders are tried wherever a moment survives, and the relaxation keeps the starting symmetry unless such an order lowers it. All this is at 0 K, for perfectly ordered crystals, without zero-point energy, spin–orbit coupling, a Hubbard U or long-range dispersion forces."}, "structure": {"cell": {"a": 17.239, "b": 9.734, "c": 17.083, "beta": 111.02}, "sites": [["Li", "4a", 0, 0.0327, 0], ["Li", "4a", 0.0272, 0.4379, 0.4981], ["Li", "4a", 0.0351, 0.3198, 0.7478], ["Li", "4a", 0.0666, 0.2117, 0.2492], ["Li", "4a", 0.2464, 0.2856, 0.9984], ["Li", "4a", 0.2807, 0.1917, 0.4984], ["Li", "4a", 0.2856, 0.0705, 0.7484], ["Li", "4a", 0.3159, 0.4609, 0.2493], ["Zn", "4a", 0.1213, 0.2132, 0.623], ["Zn", "4a", 0.1535, 0.3175, 0.1234], ["Zn", "4a", 0.1611, 0.437, 0.3729], ["Zn", "4a", 0.1867, 0.034, 0.8723], ["Zn", "4a", 0.3718, 0.0361, 0.1226], ["Zn", "4a", 0.4028, 0.4299, 0.6236], ["Zn", "4a", 0.4087, 0.3104, 0.8728], ["Zn", "4a", 0.4396, 0.2142, 0.3731], ["P", "4a", 0.1892, 0.0321, 0.0607], ["P", "4a", 0.2168, 0.4371, 0.562], ["P", "4a", 0.2199, 0.3118, 0.8099], ["P", "4a", 0.2503, 0.2162, 0.3115], ["P", "4a", 0.437, 0.2832, 0.0604], ["P", "4a", 0.4685, 0.1876, 0.5623], ["P", "4a", 0.4717, 0.0623, 0.8096], ["P", "4a", 0.4984, 0.4677, 0.3115], ["O", "4a", 0.0114, 0.1883, 0.8246], ["O", "4a", 0.0154, 0.25, 0.6375], ["O", "4a", 0.0443, 0.4063, 0.0777], ["O", "4a", 0.0507, 0.3514, 0.3254], ["O", "4a", 0.076, 0.029, 0.2999], ["O", "4a", 0.1123, 0.0317, 0.5722], ["O", "4a", 0.1386, 0.3496, 0.5476], ["O", "4a", 0.1457, 0.4099, 0.7933], ["O", "4a", 0.1719, 0.2504, 0.2349], ["O", "4a", 0.1745, 0.1877, 0.0461], ["O", "4a", 0.2011, 0.4737, 0.983], ["O", "4a", 0.2066, 0.031, 0.4859], ["O", "4a", 0.2045, 0.2147, 0.7346], ["O", "4a", 0.2303, 0.2206, 0.8871], ["O", "4a", 0.2342, 0.4655, 0.1375], ["O", "4a", 0.237, 0.2802, 0.3885], ["O", "4a", 0.261, 0.0599, 0.325], ["O", "4a", 0.2667, 0.0029, 0.1395], ["O", "4a", 0.293, 0.3436, 0.5776], ["O", "4a", 0.2993, 0.3974, 0.8261], ["O", "4a", 0.3281, 0.2748, 0.2992], ["O", "4a", 0.3604, 0.2199, 0.0727], ["O", "4a", 0.39, 0.0999, 0.5467], ["O", "4a", 0.3969, 0.159, 0.7933], ["O", "4a", 0.4204, 0.5001, 0.7341], ["O", "4a", 0.4246, 0.4394, 0.0473], ["O", "4a", 0.4511, 0.2229, 0.9829], ["O", "4a", 0.4554, 0.0351, 0.2344], ["O", "4a", 0.4553, 0.2805, 0.4854], ["O", "4a", 0.4843, 0.0277, 0.3879], ["O", "4a", 0.4828, 0.4694, 0.8875], ["O", "4a", 0.4843, 0.2826, 0.6388]], "relaxed_in": "r²SCAN", "starting_structure": "a measured one from the Crystallography Open Database", "before_relaxation": {"space_group": "Cc", "cell": {"a": 17.266, "b": 9.738, "c": 17.092, "beta": 111.03}, "sites": [["Li", "4a", 0, 0.031, 0], ["Li", "4a", 0.0293, 0.44, 0.4989], ["Li", "4a", 0.0356, 0.319, 0.7464], ["Li", "4a", 0.0679, 0.215, 0.2484], ["Li", "4a", 0.2471, 0.285, 0.9992], ["Li", "4a", 0.2838, 0.191, 0.4938], ["Li", "4a", 0.2854, 0.071, 0.7476], ["Li", "4a", 0.3157, 0.46, 0.2483], ["Zn", "4a", 0.1221, 0.2136, 0.6281], ["Zn", "4a", 0.1544, 0.3172, 0.1271], ["Zn", "4a", 0.1615, 0.4375, 0.3762], ["Zn", "4a", 0.187, 0.0344, 0.8756], ["Zn", "4a", 0.3726, 0.036, 0.1266], ["Zn", "4a", 0.4036, 0.4303, 0.6276], ["Zn", "4a", 0.4088, 0.3107, 0.8759], ["Zn", "4a", 0.4402, 0.2149, 0.3765], ["P", "4a", 0.1895, 0.0307, 0.0626], ["P", "4a", 0.2177, 0.4367, 0.5641], ["P", "4a", 0.2205, 0.3113, 0.8123], ["P", "4a", 0.2504, 0.2164, 0.3139], ["P", "4a", 0.4376, 0.283, 0.0622], ["P", "4a", 0.4686, 0.188, 0.5646], ["P", "4a", 0.4713, 0.0624, 0.8121], ["P", "4a", 0.4988, 0.4687, 0.3136], ["O", "4a", 0.0114, 0.1869, 0.8271], ["O", "4a", 0.0153, 0.2495, 0.6387], ["O", "4a", 0.0448, 0.4043, 0.0798], ["O", "4a", 0.0503, 0.352, 0.3279], ["O", "4a", 0.0768, 0.0291, 0.3028], ["O", "4a", 0.1136, 0.0322, 0.5742], ["O", "4a", 0.1401, 0.3489, 0.5498], ["O", "4a", 0.1464, 0.4101, 0.7956], ["O", "4a", 0.1727, 0.2503, 0.2373], ["O", "4a", 0.1744, 0.1859, 0.0493], ["O", "4a", 0.2001, 0.472, 0.9823], ["O", "4a", 0.2051, 0.033, 0.4848], ["O", "4a", 0.2047, 0.2149, 0.737], ["O", "4a", 0.2314, 0.217, 0.8909], ["O", "4a", 0.2351, 0.465, 0.1395], ["O", "4a", 0.2383, 0.283, 0.3922], ["O", "4a", 0.2611, 0.0607, 0.3275], ["O", "4a", 0.2669, 0.0009, 0.141], ["O", "4a", 0.2934, 0.3449, 0.5796], ["O", "4a", 0.2993, 0.397, 0.8293], ["O", "4a", 0.328, 0.2743, 0.3016], ["O", "4a", 0.361, 0.2195, 0.0747], ["O", "4a", 0.391, 0.1002, 0.5491], ["O", "4a", 0.3967, 0.1595, 0.7953], ["O", "4a", 0.4207, 0.4997, 0.7369], ["O", "4a", 0.4252, 0.4388, 0.0495], ["O", "4a", 0.453, 0.226, 0.9884], ["O", "4a", 0.4561, 0.0346, 0.237], ["O", "4a", 0.4561, 0.277, 0.4912], ["O", "4a", 0.4825, 0.024, 0.3884], ["O", "4a", 0.4821, 0.473, 0.888], ["O", "4a", 0.4835, 0.2826, 0.6402]]}}, "values": {"volume_Å3_per_atom": 11.95, "density_g_per_cm3": 3.32, "formation_energy_eV_per_atom": -2.332, "cohesive_energy_eV_per_atom": 4.87, "band_gap_eV": 4.98, "least_direct_gap_eV": 5.02, "magnetic_order": "none"}, "measured": ["The calculation began from the structure of COD 1529902 (Comptes Rendus Hebdomadaires des Seances de l'Academie des Sciences, Serie C, Sciences Chimiques (1966-) 309 199 1989)."], "notes_on_the_results": {"notes": ["Relaxed LiZnPO₄: space group Cc, 112 atoms in the primitive cell, 11.95 Å³ per atom, 3.32 g/cm³", "Neighbours: Li1, Li2, Li5, Li6 and Li8 have 4 O at 1.92 to 2.02 Å [LiO₄ tetrahedron, angles 99 to 129°]. Li3, Li4 and Li7 have 4 O at 1.91 to 1.99 Å [LiO₄ tetrahedron, angles 103 to 115°]. Zn1, Zn2, Zn3, Zn4, Zn5, Zn6, Zn7 and Zn8 have 4 O at 1.93 to 1.97 Å [ZnO₄ tetrahedron, angles 100 to 128°]. P1, P2, P3, P4, P5, P6, P7 and P8 have 4 O at 1.54 to 1.55 Å. O1, O2, O3, O4, O5, O6, O7, O8, O9, O10, O11, O12, O13, O14, O15, O16, O17, O18, O19, O20, O21, O22, O23, O24, O25, O26, O27, O28, O29, O30, O31 and O32 have 1 P at 1.54 to 1.55 Å, 1 Zn at 1.93 to 1.97 Å and 1 Li at 1.91 to 2.02 Å. The shortest Li–Zn distance is 3.07 Å.", "Formation energy: −2.332 eV per atom, from bcc Li (space group Im-3m), hcp Zn (space group P6_3/mmc), black P (space group Cmce; measured enthalpies usually start from red P or else from white P, which lies higher) and O₂ molecules.", "Magnetism: no moments survive from a start with parallel spins.", "Band gap (r²SCAN): 4.98 eV, indirect, from a point near k = (0, 0.43, 0) to Γ. At their nearest, the two edges' k-points lie 0.28 Å⁻¹ apart. The least direct gap is 5.02 eV, at Γ. Here k is in the reciprocal axes of the conventional cell."]}, "run_times": {"this_calculation": ["The learned potential PET-MAD, first guess at the structure, which DFT may not use (112 atoms): 46 s on 4 vCPUs (AMD EPYC).", "r²SCAN single point, 2 runs (112 atoms): 77 s (32 k-points) and 94 s (15 k-points, spin-polarised) on 16 vCPUs (Intel Xeon).", "r²SCAN relaxation (112 atoms, 15 k-points, 4 steps): 2.3 min on 16 vCPUs (Intel Xeon).", "r²SCAN single point with band energies, 2 runs (112 atoms, 15 k-points): 89 s (bands at 13 k-points) and 2.8 min (bands at 33 k-points) on 16 vCPUs.", "Together these used 2.6 vCPU-hours."]}}